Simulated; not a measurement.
{"formula": "Sr2YNpO6", "space_group": "P2_1/c", "property": "refractive index and optical absorption", "method": {"name": "r²SCAN by independent particles, moved to HSE06's gap, without excitons, local fields, phonons or spin–orbit coupling", "program": "dft", "known_error": "We have no test on magnets, and in our tests on 54 other crystals with direct gaps over 1.2 eV, it missed the refractive index measured below the gap by 3% on average."}, "notes": ["Spin–orbit coupling, which is left out, splits a partly filled f shell, and may change the gap and this spectrum markedly.", "The onsets share the error of HSE06's gap. We have no test on such magnets, and in our tests on four magnetic dioxides of actinides HSE06 missed the measured gap by 0.3 eV on average.", "The remaining notes are on the crystal's structure and ground state.", "A partly filled 5f shell has several states in r²SCAN, and a calculation can end in one that is up to 0.1 eV per atom above the lowest, with another gap and another ranking of the magnetic orders.", "The ground state's moments on neptunium are the spins alone, without the orbital moments that spin–orbit coupling brings. The real moments on neptunium, and their order, may be quite different, or they may vanish.", "r²SCAN puts the filled 5f levels of neptunium too high and the empty ones too low, so the real gap may be much wider than r²SCAN's, as it was by 1.5 to 2 eV in our tests of three dioxides.", "With spin–orbit coupling a gap in r²SCAN is usually too narrow, so it needn't be nearer the real one than the gap without.", "r²SCAN can choose the wrong magnetic order, or give one to a crystal that really has none."], "caution": "Some of these results are doubtful; see the notes after them.", "values": {"refractive_index_at_long_wavelengths": 1.93, "electronic_permittivity": 3.71, "refractive_index_at_589_nm": 1.96, "refractive_index_at_589_nm_by_polarisation": {"at 55° from a": 1.95, "along b": 1.96, "at 20° from c": 1.97}, "birefringence_at_long_wavelengths": 0.021, "birefringence_at_589_nm": 0.024, "abbe_number": 39, "onset_of_direct_absorption_at_1_per_μm_eV": 3.56, "onset_above_band_gap_eV": 0.44, "onset_of_direct_absorption_at_10_per_μm_eV": 5.67, "direct_absorption_at_589_nm_per_μm": 0, "efficiency_of_an_ideal_solar_cell_0.5_μm_thick_by_direct_absorption_percent": 0.7}, "structure": {"cell": {"a": 5.95, "b": 6.056, "c": 10.318, "beta": 124.94}, "sites": [["Sr", "4e", 0.2592, 0.044, 0.7493], ["Y", "2a", 0, 0, 0], ["Np", "2d", 0.5, 0, 0.5], ["O", "4e", 0.1572, 0.0371, 0.2567], ["O", "4e", 0.258, 0.6954, 0.0486], ["O", "4e", 0.3571, 0.2114, 0.0544]], "relaxed_in": "r²SCAN", "starting_structure": "a calculated one from the Alexandria database"}, "ground_state": {"method": "r²SCAN", "program": "dft", "energy_above_hull_meV_per_atom": 0, "magnetic_order": "antiferromagnetic", "kind_of_order_is_decided_in_this_method": false}, "notes_on_the_results": {"notes": ["Every transition is moved up by 2.03 eV, which makes the least direct gap 3.13 eV, as in HSE06. That is also its band gap, to within 0.02 eV.", "The transition across r²SCAN's least direct gap is forbidden or nearly so: its Kane energy 2|p|²/m is under 0.01 eV. No transition at that point up to 3.0 eV higher has a mean Kane energy of 1 eV.", "Direct absorption that is under 1 per μm, but can still matter in a thick piece, begins at the least direct gap of 3.13 eV.", "Some polarisation reaches 1 per μm at 3.53 eV, and each has done so by 4.69 eV. But they don't all reach it at once until 5.34 eV.", "Up to 10 eV, the mean ε₂, smoothed by 0.1 eV, has peaks of 0.12 at 3.6 eV, 2.4 at 6.1 eV, 3.3 at 8.0 eV and 5.2 at 9.7 eV.", "Sunlight (AM1.5G) offers 1.3 mA/cm² above the band gap of 3.12 eV, of which a film 500 nm thick on a mirror, with no reflection at its front, absorbs 0.3. With only the radiative loss of a perfect absorber with that gap, a film's efficiency would be 0.7%. That is as uncertain as the absorption near the edge.", "The shift exceeds the gap that it corrects, so the strength of the absorption near the edge is uncertain. Where that absorption is strong, the index is uncertain too, even at long wavelengths. In a magnet one shift for all transitions is crude, and those within an ion's own shell, which colour many such crystals, are missing. With Np, spin–orbit coupling could lower the edge by anything from almost nothing to about 1.2 eV, and no value from this spectrum is corrected for that. If p, d or f levels of Np form a band edge, spin–orbit coupling mixes them, which can brighten a weak or forbidden transition, though not one that parity forbids, and can shrink the spread between polarisations. r²SCAN misplaces the f levels of Np, so the transitions from or to them are unreliable.", "The remaining notes are on the crystal's structure and ground state.", "The magnetic order is undecided, since the lowest states are too close to rank with confidence.", "The gap depends on the order: in r²SCAN and on the same k-points, another state, with a net moment of 2.0 μB per formula unit, has a gap that is 0.10 eV narrower.", "The ground state's band edges weren't searched for again with spin–orbit coupling, so its gap with that may be too wide."]}, "run_times": {"this_property": ["HSE06 single point with band energies, 2 runs (40 atoms, 12 k-points, bands at 4 k-points, spin-polarised): 35 to 93 min each on 32 vCPUs.", "PBEsol+U single point, 2 runs (40 atoms, 9 k-points, spin-polarised): 36 to 67 s each on 4 vCPUs (Intel Xeon).", "PBEsol+U search for the lowest filling of the orbitals (40 atoms, 9 k-points, spin-polarised, light settings): 5.9 min on 4 vCPUs (Intel Xeon).", "r²SCAN single point with independent-particle optics, 2 runs (40 atoms, 72 k-points, spin-polarised): 3.8 min (1 k-point for the optics, 160 empty bands) and 74 min (235 empty bands, k·p interpolation between the k-points) on 16 vCPUs (Intel Xeon).", "Together these used 90 vCPU-hours."]}}